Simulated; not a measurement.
{"formula": "Sr2CaAu4Sn3", "space_group": "P-4m2", "property": "Mössbauer parameters", "of": {"nucleus": "119Sn"}, "method": {"name": "r²SCAN", "program": "dft", "known_error": "In our tests its isomer shifts missed 27 measured ones by 0.12 mm/s on average, and its splittings were typically a quarter off, and too large for tin(II)."}, "notes": ["The parameters are for atoms at rest. Velocities are for the γ ray of 23.87 keV. The splitting has the sign of eQVzz, for the excited level's tabulated quadrupole moment Q of −132 mb (Stone, IAEA, INDC(NDS)-0833, 2021). A site's number counts its element's sites in the structure's order.", "The isomer shift is against CaSnO₃ or SnO₂, from the density at the nucleus by a straight line that is fitted to the measured shifts of 27 sites. How well it ranks similar crystals hasn't been tested.", "Spin–orbit coupling is left out, which can move the gradients at and beside Au and Sn. In our tests it moved some heavy elements' by next to nothing, and Bi's in Bi₂Se₃ by over half."], "values": {"sites": {"Sn1": {"isomer_shift_mm_per_s": 1.87, "quadrupole_splitting_mm_per_s": -0.91, "Vzz_1e21_V_per_m2": 10.9, "asymmetry": 0, "Vzz_axis": "along c"}, "Sn2": {"isomer_shift_mm_per_s": 1.86, "quadrupole_splitting_mm_per_s": 0.07, "Vzz_1e21_V_per_m2": -0.83, "asymmetry": 0.31, "Vzz_axis": "at right angles to c"}}, "mean_isomer_shift_mm_per_s": 1.86}, "structure": {"cell": {"a": 4.748, "c": 11.542}, "sites": [["Sr", "2g", 0, 0.5, 0.2768], ["Ca", "1a", 0, 0, 0], ["Au", "1c", 0.5, 0.5, 0.5], ["Au", "1d", 0, 0, 0.5], ["Au", "2g", 0, 0.5, 0.8563], ["Sn", "1b", 0.5, 0.5, 0], ["Sn", "2g", 0, 0.5, 0.6252]], "relaxed_in": "r²SCAN", "starting_structure": "a calculated one from the Alexandria database"}, "ground_state": {"method": "r²SCAN", "program": "dft", "energy_above_hull_meV_per_atom": 78, "magnetic_order": "none"}, "notes_on_the_results": {"notes": ["By Löwdin's projections, Sn1's valence shell holds 1.49 s and 3.27 p electrons, of which the p orbital along the axis of Vzz holds 1.00 electrons, and the two across it 1.13 each on average; Sn2's valence shell holds 1.47 s and 3.10 p electrons, of which the p orbital along the axis of Vzz holds 1.06 electrons, and the two across it 1.02 each on average. These counts move charge from anions to cations, so they compare only between sites with like neighbours, and to about 0.03 electron. In our tests an imbalance of under 0.2 electron followed the gradient poorly. In a few test crystals an s electron was worth about +3.6 mm/s of shift, and a p electron −0.4."]}, "run_times": {"this_property": ["r²SCAN single point with electric field gradients, 2 runs (10 atoms): 26 s (726 k-points) and 39 s (1,440 k-points) on 16 vCPUs (Intel Xeon).", "r²SCAN single point (10 atoms, 384 k-points): 93 s on 4 vCPUs (Intel Xeon).", "Together these used 24 vCPU-minutes."]}}